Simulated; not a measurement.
{"formula": "Tl3CaNi2F9", "space_group": "P-3m1", "property": "relaxed structure and formation energy", "method": {"name": "r²SCAN+U (U = 2.4 eV on Ni)", "program": "our DFT code", "known_error": "On oxides and halides with a U in our tests, it missed measured formation enthalpies by 0.03 eV per atom and volumes by 1% on average. Its competing phases and elements may have used any of our builds. Put on one zero, their energies agreed within 0.13 meV per atom in nine of ten, but about one magnetic run in fifty ended in another state."}, "notes": ["A learned potential took the relaxation's first steps, and DFT finished it. No distortion of lower symmetry was looked for, except any that an order of spins or orbitals brings, so the crystal may be unstable against one.", "The values with spin–orbit coupling rest on a further run, with no atom moved and the spins started along c. All the others leave it out. In our tests on six compounds, our DFT code and VASP differed by 0.01 eV per atom on average in the coupling's effect on the formation energy.", "The hull is built from a list of measured and predicted phases of these elements, in the same method. Most of those were relaxed by a learned potential and then loosely by DFT, which in a few left the potential's cell as it was.", "The energies of the metals with a U, and of O₂, F₂ and Cl₂, each have a shift that is fitted to measured formation enthalpies.", "In our tests on fluorides of Cr and Co, the method favoured the metal's higher valence by about 0.2 eV per metal atom, which bears on the energy above the hull.", "A label such as Tl1 counts that element's sites, in the structure's order.", "The formation energy is relative to hcp Tl, fcc Ca, Ni's fitted energy and F₂'s fitted energy.", "Our list of phases has no other structure of this formula, so none was compared.", "In our tests on five chlorides and bromides, the gap in r²SCAN with a U was up to 1.5 eV too narrow. We have tested no fluoride, whose gap may be several eV too narrow.", "With spin–orbit coupling a gap in r²SCAN+U is usually too narrow, so it needn't be nearer the real one than the gap without.", "r²SCAN+U can choose the wrong magnetic order, or give one to a crystal that really has none."], "structure": {"cell": {"a": 5.922, "c": 7.317}, "sites": [["Tl", "1a", 0, 0, 0], ["Tl", "2d", "1/3", "2/3", 0.3193], ["Ca", "1b", 0, 0, 0.5], ["Ni", "2d", "1/3", "2/3", 0.8421], ["F", "3e", 0.5, 0, 0], ["F", "6i", 0.1748, 0.8252, 0.6828]], "relaxed_in": "r²SCAN+U (U = 2.4 eV on Ni)", "before_relaxation": {"source": "a calculated one from the Alexandria database", "space_group": "P-3m1", "cell": {"a": 6.006, "c": 7.419}, "sites": [["Tl", "1a", 0, 0, 0], ["Tl", "2d", "1/3", "2/3", 0.3192], ["Ca", "1b", 0, 0, 0.5], ["Ni", "2d", "1/3", "2/3", 0.8405], ["F", "3e", 0.5, 0, 0], ["F", "6i", 0.1745, 0.8255, 0.6826]]}}, "values": {"formation_energy_eV_per_atom": -2.552, "energy_above_hull_meV_per_atom": 8, "band_gap_eV": 4.3, "gap_is_direct": false, "least_direct_gap_eV": 4.41, "density_g_per_cm3": 7.04, "volume_Å3_per_atom": 14.81, "magnetic_order": "antiferromagnetic", "kind_of_order_is_decided_in_this_method": true, "net_moment_μB_per_formula_unit": 0.0, "formation_energy_with_spin_orbit_eV_per_atom": -2.512, "band_gap_with_spin_orbit_eV": 4.15, "dimensions_of_bonding": 3, "is_polar": false, "nearest_neighbours_Å": {"Ni–F": 2.0, "Ca–F": 2.24, "Tl–F": 2.9}, "neighbours": {"Tl1": "12 F (6 at 2.93 and 6 at 2.96 Å) [TlF₁₂ cuboctahedron]", "Tl2": "12 F (3 at 2.90, 6 at 2.96 and 3 at 3.12 Å) [TlF₁₂ cuboctahedron]", "Ca": "6 F at 2.24 Å [CaF₆ octahedron]", "Ni": "6 F (3 at 2.00 and 3 at 2.06 Å) [NiF₆ octahedron]", "F1": "2 Ni at 2.06 Å (180° apart) and 4 Tl (2 at 2.90 and 2 at 2.96 Å)", "F2": "1 Ni at 2.00 Å, 1 Ca at 2.24 Å and 4 Tl (1 at 2.93, 2 at 2.96 and 1 at 3.12 Å)"}, "shortest_distances_of_other_pairs_Å": {"Tl–Ni": 3.49, "Tl–Ca": 3.66}, "lowest_mixture_of_other_formulas": [{"formula": "Tl2NiF4", "space_group": "I4/mmm", "share_of_atoms": 0.467, "formation_energy_eV_per_atom": -2.107, "structure_is_from": "the Materials Project"}, {"formula": "TlNiF3", "space_group": "Pm-3m", "share_of_atoms": 0.333, "formation_energy_eV_per_atom": -2.176, "structure_is_from": "the Materials Project"}, {"formula": "CaF2", "space_group": "Fm-3m", "share_of_atoms": 0.2, "formation_energy_eV_per_atom": -4.259, "structure_is_from": "the Materials Project"}], "energy_above_that_mixture_meV_per_atom": 8}, "notes_on_the_results": {"notes": ["Through its 12 F, Tl1 shares faces with 6 Tl, 2 Ca and 6 Ni, and corners with 12 Tl. Through its 12 F, Tl2 shares faces with 6 Tl, 3 Ca and 5 Ni, and corners with 12 Tl. Through its 6 F, Ca shares faces with 8 Tl, and corners with 6 Ni. Through its 6 F, Ni shares faces with 8 Tl, and corners with 3 Ca and 3 Ni (Ni–F–Ni 180°).", "Occupations of the d shells' natural orbitals, out of 1 for each spin, with U = 2.4 eV on Ni: Ni, majority 1.00 × 5 and minority 1.00 × 3, 0.10 × 2.", "The band gap is indirect, from M to L. The least direct gap lies at L."]}, "run_times": {"relaxation_and_ground_state": ["The learned potential PET-OMat, first guess at the structure, which DFT may not use (15 atoms): 8 s on 4 vCPUs (AMD EPYC).", "Our DFT code, r²SCAN+U single point, 6 runs: from 12 s (15 atoms, 4×4×4 k-mesh, light settings) to 42 s (30 atoms, 32 k-points, spin-polarised, light settings) on 4 vCPUs (Intel Xeon), summing to 2.7 min.", "Our DFT code, r²SCAN+U single point, 4 runs (30 atoms, 32 k-points, spin-polarised, light settings): 14 to 17 s each on 16 vCPUs (Intel Xeon), summing to 61 s.", "Our DFT code, r²SCAN+U relaxation, 3 runs (15 atoms, spin-polarised): from 10 s (48 k-points, 6 steps) to 34 s (240 k-points, 5 steps) on 16 vCPUs (Intel Xeon), summing to 58 s.", "Our DFT code, r²SCAN+U single point with band energies, 2 runs (15 atoms, 240 k-points, spin-polarised): 26 s (bands at 17 k-points) and 28 s (bands at 39 k-points) on 16 vCPUs (Intel Xeon).", "Our DFT code, r²SCAN+U single point with band energies (15 atoms, 36 k-points, bands at 10 k-points, spin-polarised): 44 s on 4 vCPUs (Intel Xeon).", "Our DFT code, r²SCAN+U+SOC single point with band energies, 2 runs (15 atoms, 36 k-points): 22 s (bands at 10 k-points) and 32 s (with a search for the band edges over many further k-points) on 16 vCPUs (Intel Xeon).", "Together these used 75 vCPU-minutes."]}}